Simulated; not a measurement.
{"formula": "Ba2Ag3ZnIn4", "space_group": "P-4m2", "property": "orbital make-up of the electronic states", "method": {"name": "r²SCAN, with Löwdin's projections of the states", "program": "our DFT code", "known_error": "In our tests on 61 crystals, our DFT code and VASP agreed within 0.05 eV on a centre and 1 point on a share nine times in ten, but another choice of orbitals often changes a share by 10 to 60% of itself, and typically moves a centre by 0.1 eV, or by 0.3 for an early metal's d and 0.7 for a metal's p."}, "notes": ["Our DFT code projects the states on free atoms' orbitals, made orthogonal by Löwdin's method, and our own script averages over energy, so counts and shares are approximate.", "A shell's centre is the mean energy of the middle 80% of its filled states, over all its element's atoms, and its marks are the means around their 10% and 90% points. Its count includes its share of the bonds, so a formally empty shell has one too.", "In our tests against measurement (in arXiv:1505.05245 and arXiv:2007.11150), r²SCAN put the d states of Zn and Cd 1.6 to 3.2 eV too high.", "Energies are from the Fermi level, and states are counted down to −12 eV, or −17 for Ba 5p, Zn 3d, In 5s and In 5p. A shell may have gaps between its marks, so its centre is a mean and needn't be a level. Weight in a distant band can pull a mark far out, and the centre too.", "Densities of states are of both spins, and are converged to about 5%, except beside narrow peaks and in dips. Those at the Fermi level are averaged over about 0.1 eV, so beside a steep edge they take in its tail.", "The rest of the states lies in shells that aren't named, such as most elements' outer s, or in no orbital, as between the atoms. Most metals' empty p shells aren't projected on, so their neighbours' counts and shares take in part of that weight.", "The empty d shell of Ba is projected on for the shares, and not for the counts.", "The d shell of Ba is wide enough to take in part of the neighbours' states, so its weight at the Fermi level can be too high.", "These states are calculated without spin–orbit coupling, which would split Ba 5p and In 5p."], "structure": {"cell": {"a": 4.805, "c": 11.55}, "sites": [["Ba", "2g", 0, 0.5, 0.2433], ["Ag", "1a", 0, 0, 0], ["Ag", "2g", 0, 0.5, 0.6346], ["Zn", "1b", 0.5, 0.5, 0], ["In", "1c", 0.5, 0.5, 0.5], ["In", "1d", 0, 0, 0.5], ["In", "2g", 0, 0.5, 0.8794]], "relaxed_in": "r²SCAN", "starting_structure": "a calculated one from the Alexandria database"}, "values": {"filled_shells": {"Ba 5p": {"electrons_per_atom": 6.0, "centre_eV": -13.75, "lower_mark_eV": -13.8, "upper_mark_eV": -13.5}, "Ag 4d": {"electrons_per_atom": 9.8, "centre_eV": -5.0, "lower_mark_eV": -5.6, "upper_mark_eV": -4.4}, "Zn 3d": {"electrons_per_atom": 10.0, "centre_eV": -7.33, "lower_mark_eV": -7.5, "upper_mark_eV": -7.1}, "In 5s": {"electrons_per_atom": 1.5, "centre_eV": -5.33, "lower_mark_eV": -7.6, "upper_mark_eV": -1.7}, "In 5p": {"electrons_per_atom": 2.6, "centre_eV": -2.06, "lower_mark_eV": -6.0, "upper_mark_eV": -0.2}}, "states_at_the_fermi_level_per_eV_per_atom": 0.57, "mean_states_per_eV_per_atom_in_ranges_from_the_fermi_level": {"−1.5 to 0 eV": 0.49, "−0.3 to 0 eV": 0.58, "0 to 0.3 eV": 0.52, "0 to 1.5 eV": 0.41}, "shares_at_the_fermi_level_percent": {"In 5p": 57, "Ba 5d": 27, "In 5s": 3, "Ag 4d": 3, "the rest": 9}, "states_at_the_fermi_level_per_eV_per_atom_of_its_element": {"Ba 5d": 0.77, "Ag 4d": 0.063, "Zn 3d": 0.011, "In 5s": 0.049, "In 5p": 0.81}}, "ground_state": {"method": "r²SCAN", "program": "our DFT code", "energy_above_hull_meV_per_atom": 46, "magnetic_order": "none"}, "notes_on_the_results": {"notes": ["Within 1.5 eV of the Fermi level the density of states, per eV and atom and averaged over about 0.1 eV, is highest (0.67) at −0.45 eV. It stays above half of that from −1.58 to +1.28 eV, which reaches beyond those 1.5 eV. Within 1.5 eV of the Fermi level it is lowest (0.24) at the upper end of that range."]}, "run_times": {"this_property": ["Our DFT code, r²SCAN single point with density of states, 2 runs (10 atoms, 192 k-points, 1,176-point k-mesh for the density of states): 36 s each on 16 vCPUs (AMD EPYC).", "Of these, the runs added for the analysis of the shells (methods run: r²SCAN) used 9.6 vCPU-minutes.", "Of these, the runs added for the analysis of the Fermi level (methods run: r²SCAN) used 9.6 vCPU-minutes.", "A calculation may also rest on runs that weren't added for it."]}}